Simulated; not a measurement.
{"formula": "RbNaZnBr4", "space_group": "P2_1/m", "property": "relaxed structure and formation energy", "method": {"name": "r²SCAN+rVV10", "program": "dft"}, "notes": ["A learned potential took the relaxation's first steps, and DFT finished it. No distortion of lower symmetry was looked for, except any that an order of spins or orbitals brings, so the crystal may be unstable against one.", "The hull is built from a list of measured and predicted phases of these elements, in the same method. Most of those were relaxed by a learned potential and then loosely by DFT, which in a few left the potential's cell as it was.", "A label such as Br1 counts that element's sites, in the structure's order.", "The formation energy is relative to bcc Rb, bcc Na, hcp Zn and solid Br₂.", "Our list of phases has no other structure of this formula, so none was compared.", "The gap of a halide in r²SCAN+rVV10 is typically 25 to 35% too narrow, by our tests."], "structure": {"cell": {"a": 6.887, "b": 7.321, "c": 9.049, "beta": 108.11}, "sites": [["Rb", "2e", 0.2406, 0.25, 0.0578], ["Na", "2e", 0.2249, 0.25, 0.556], ["Zn", "2e", 0.7813, 0.25, 0.6764], ["Br", "2e", 0.5531, 0.25, 0.4187], ["Br", "2e", 0.6002, 0.25, 0.8648], ["Br", "4f", 0.0147, -0.005, 0.722]], "relaxed_in": "r²SCAN+rVV10", "before_relaxation": {"source": "a calculated one from the Alexandria database", "space_group": "P2_1/m", "cell": {"a": 7.181, "b": 7.599, "c": 9.248, "beta": 107.5}, "sites": [["Rb", "2e", 0.247, 0.25, 0.06], ["Na", "2e", 0.2231, 0.25, 0.5548], ["Zn", "2e", 0.7737, 0.25, 0.6754], ["Br", "2e", 0.55, 0.25, 0.4226], ["Br", "2e", 0.5872, 0.25, 0.8563], ["Br", "4f", 0.0007, 0.0011, 0.7205]]}}, "values": {"formation_energy_eV_per_atom": -1.532, "energy_above_hull_meV_per_atom": 14, "cohesive_energy_eV_per_atom": 2.9, "band_gap_eV": 4.23, "gap_is_direct": true, "least_direct_gap_eV": 4.23, "density_g_per_cm3": 3.78, "volume_Å3_per_atom": 30.97, "magnetic_order": "none", "dimensions_of_bonding": 3, "is_polar": false, "nearest_neighbours_Å": {"Zn–Br": 2.37, "Na–Br": 2.9, "Rb–Br": 3.31}, "neighbours": {"Rb": "8 Br at 3.31 to 3.82 Å [1 more Br at 4.21 Å]", "Na": "6 Br at 2.90 to 3.16 Å [NaBr₆ trigonal prism]", "Zn": "4 Br (1 at 2.37, 1 at 2.40 and 2 at 2.41 Å) [ZnBr₄ tetrahedron, angles 101 to 112°]", "Br1": "1 Zn at 2.37 Å, 1 Na at 2.90 Å and 1 Rb at 3.31 Å", "Br2": "1 Zn at 2.40 Å, 1 Na at 3.16 Å and 3 Rb (1 at 3.45 and 2 at 3.82 Å)", "Br3": "1 Zn at 2.41 Å, 2 Na at 3.03 and 3.11 Å and 2 Rb at 3.49 and 3.53 Å"}, "shortest_distances_of_other_pairs_Å": {"Na–Zn": 3.55, "Rb–Zn": 3.89}, "lowest_mixture_of_other_formulas": [{"formula": "Na2ZnBr4", "space_group": "Pnma", "share_of_atoms": 0.5, "formation_energy_eV_per_atom": -1.464, "structure_is_from": "the Materials Project"}, {"formula": "Rb2ZnBr4", "space_group": "P2_1/m", "share_of_atoms": 0.5, "formation_energy_eV_per_atom": -1.627, "structure_is_by_analogy": true}], "energy_above_that_mixture_meV_per_atom": 14}, "notes_on_the_results": {"notes": ["Through its 6 Br, Na shares edges with 2 Na and 2 Zn, and corners with 2 Zn. Through its 4 Br, Zn shares edges with 2 Na, and corners with 2 Na. That count leaves out Rb.", "No moments survive from a start with parallel spins.", "The band gap is direct, at Γ."], "on_the_method": {"known_error": "On compounds with a large volume per atom in our tests, it missed measured formation enthalpies by 0.06 eV per atom and volumes by 1.7% on average. Its competing phases and elements may have used any of our builds. Put on one zero, their energies agreed within 0.13 meV per atom in nine of ten, but about one magnetic run in fifty ended in another state."}}, "run_times": {"relaxation_and_ground_state": ["The learned potential PET-MAD, first guess at the structure, which DFT may not use (14 atoms): 12 s on 4 vCPUs (Intel Xeon).", "r²SCAN+rVV10 single point (14 atoms, 24 k-points, spin-polarised): 23 s on 4 vCPUs (Intel Xeon).", "r²SCAN+rVV10 single point (14 atoms, 90 k-points): 8 s on 16 vCPUs (Intel Xeon).", "r²SCAN+rVV10 relaxation (14 atoms, 24 k-points, 6 steps): 15 s on 16 vCPUs (Intel Xeon).", "r²SCAN+rVV10 single point with band energies (14 atoms, 24 k-points, bands at 75 k-points): 13 s on 16 vCPUs (Intel Xeon).", "r²SCAN+rVV10 single point with band energies (14 atoms, 24 k-points, bands at 5 k-points): 18 s on 4 vCPUs (Intel Xeon).", "Together these used 13 vCPU-minutes."]}}